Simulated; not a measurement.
{"formula": "Yb2(C2O4)(HPO3)2·4H2O", "space_group": "P-1", "property": "electric field gradients and quadrupole couplings", "method": {"name": "r²SCAN", "program": "dft", "known_error": "In our tests on 74 crystals, none a known magnet or with a U, 83 quadrupole couplings lay typically 10% from the measured ones, but small ones can be far off, and in four salts with nearly degenerate d orbitals Fe's Mössbauer splittings were mostly 1.6 to 3 times too large."}, "notes": ["The gradients are for atoms at rest. Vzz is the tensor's principal value of largest size. A coupling is the size of eQVzz/h, for the isotope's tabulated quadrupole moment Q (Stone, IAEA, INDC(NDS)-0833, 2021). A site's number counts its element's sites in the structure's order.", "Spin–orbit coupling is left out, which can move the gradients at and beside Yb. In our tests it moved some heavy elements' by next to nothing, and Bi's in Bi₂Se₃ by over half.", "The gradients are those of the magnetic state, whose order, uneven filling of the orbitals or slight distortion can give a site a gradient or an asymmetry that the structure's symmetry forbids. Where it makes a site's atoms differ, the largest is given. An NQR line leaves out the hyperfine field of that order, which would split it.", "Our tests had no ²H. Where water or a CH₃, NH₃ or NH₄ group turns, a measured coupling is an average, and can be far smaller.", "The remaining notes are on the crystal's structure and ground state.", "r²SCAN binds trivalent Yb too weakly, by about 0.6 eV for each Yb atom beyond its usual error, and divalent YbCl₂ by 0.4, in our tests against measurement. It also puts Yb's filled 4f levels too high, which narrows the gap of a compound of divalent Yb or closes it.", "Beside the open 4f shell of trivalent Ce, Eu or Yb, the gap in r²SCAN usually opens at the 4f levels, and was 4 to 8 times too narrow in our tests on five oxides.", "With spin–orbit coupling a gap in r²SCAN is usually too narrow, so it needn't be nearer the real one than the gap without.", "r²SCAN can choose the wrong magnetic order, or give one to a crystal that really has none."], "caution": "Some of these results are doubtful; see the notes after them.", "structure": {"cell": {"a": 6.391, "b": 6.794, "c": 7.49, "alpha": 110.76, "beta": 94.76, "gamma": 91}, "sites": [["Yb", "2i", 0.1239, 0.2199, 0.4338], ["H", "2i", 0.1695, 0.5164, 0.8153], ["H", "2i", 0.2766, 0.3208, 0.8532], ["H", "2i", 0.3903, 0.7082, 0.2922], ["H", "2i", 0.5481, 0.1549, 0.9346], ["H", "2i", 0.5436, 0.7612, 0.8694], ["C", "2i", 0.0681, 0.9092, -0.0002], ["P", "2i", 0.3317, 0.7438, 0.4757], ["O", "2i", 0.0662, 0.7591, 0.8421], ["O", "2i", 0.1699, 0.9247, 0.1541], ["O", "2i", 0.1788, 0.5634, 0.4651], ["O", "2i", 0.1975, 0.9399, 0.5349], ["O", "2i", 0.2003, 0.3677, 0.7572], ["O", "2i", 0.4242, 0.2152, 0.9952], ["O", "2i", 0.468, 0.2315, 0.3927]], "relaxed_in": "r²SCAN", "starting_structure": "a measured one from the Crystallography Open Database"}, "values": {"sites": {"Yb": {"Vzz_1e21_V_per_m2": null}, "H1": {"Vzz_1e21_V_per_m2": 3.41, "asymmetry": 0.14, "isotope": "2H", "quadrupole_coupling_size_MHz": 0.235, "highest_NQR_line_MHz": 0.185}, "H2": {"Vzz_1e21_V_per_m2": 3.25, "asymmetry": 0.13, "isotope": "2H", "quadrupole_coupling_size_MHz": 0.224, "highest_NQR_line_MHz": 0.176}, "H3": {"Vzz_1e21_V_per_m2": 1.76, "asymmetry": 0.02, "isotope": "2H", "quadrupole_coupling_size_MHz": 0.122, "highest_NQR_line_MHz": 0.092}, "H4": {"Vzz_1e21_V_per_m2": 3.94, "asymmetry": 0.14, "isotope": "2H", "quadrupole_coupling_size_MHz": 0.273, "highest_NQR_line_MHz": 0.214}, "H5": {"Vzz_1e21_V_per_m2": 3.83, "asymmetry": 0.14, "isotope": "2H", "quadrupole_coupling_size_MHz": 0.265, "highest_NQR_line_MHz": 0.207}, "C": {"Vzz_1e21_V_per_m2": 3.88, "asymmetry": 0.33}, "P": {"Vzz_1e21_V_per_m2": 2.49, "asymmetry": 0.95}, "O1": {"Vzz_1e21_V_per_m2": -10.8, "asymmetry": 0.69, "Vzz_axis": "at 87° to its shortest bond (to C)", "isotope": "17O", "quadrupole_coupling_size_MHz": 6.69, "highest_NQR_line_MHz": 1.86}, "O2": {"Vzz_1e21_V_per_m2": -11.9, "asymmetry": 0.51, "Vzz_axis": "at 85° to its shortest bond (to C)", "isotope": "17O", "quadrupole_coupling_size_MHz": 7.35, "highest_NQR_line_MHz": 2.11}, "O3": {"Vzz_1e21_V_per_m2": 7.91, "asymmetry": 0.25, "Vzz_axis": "towards a neighbouring P", "isotope": "17O", "quadrupole_coupling_size_MHz": 4.9, "highest_NQR_line_MHz": 1.45}, "O4": {"Vzz_1e21_V_per_m2": 7.79, "asymmetry": 0.37, "Vzz_axis": "towards a neighbouring P", "isotope": "17O", "quadrupole_coupling_size_MHz": 4.82, "highest_NQR_line_MHz": 1.41}, "O5": {"Vzz_1e21_V_per_m2": -13.4, "asymmetry": 0.71, "Vzz_axis": "at 89° to the line to its nearest atom, an H", "isotope": "17O", "quadrupole_coupling_size_MHz": 8.3, "highest_NQR_line_MHz": 2.3}, "O6": {"Vzz_1e21_V_per_m2": -15.4, "asymmetry": 0.73, "Vzz_axis": "at 89° to the line to its nearest atom, an H", "isotope": "17O", "quadrupole_coupling_size_MHz": 9.5, "highest_NQR_line_MHz": 2.63}, "O7": {"Vzz_1e21_V_per_m2": 7.86, "asymmetry": 0.24, "Vzz_axis": "towards a neighbouring P", "isotope": "17O", "quadrupole_coupling_size_MHz": 4.87, "highest_NQR_line_MHz": 1.44}}}, "ground_state": {"method": "r²SCAN", "program": "dft", "energy_above_hull_meV_per_atom": 109, "magnetic_order": "ferromagnetic", "kind_of_order_is_decided_in_this_method": false}, "notes_on_the_results": {"notes": ["In 10²¹ V/m², Vzz comes out as +4.59 (asymmetry 0.42) at Yb. That isn't given as a value, since the f shell may be partly filled, and this calculation can't be relied on for which of its orbitals are filled.", "By Löwdin's projections, O2's p orbital along the axis of Vzz holds 1.80 electrons, and the two across it 1.50 each on average; O5's p orbital along the axis of Vzz holds 1.91 electrons, and the two across it 1.57 each on average; O6's p orbital along the axis of Vzz holds 1.96 electrons, and the two across it 1.56 each on average. These counts move charge from anions to cations, so they compare only between sites with like neighbours, and to about 0.03 electron. In our tests such counts followed large changes of a gradient, but not always those of about 10%.", "Where the asymmetry is near 1, Vzz's sign and axis say little.", "The remaining notes are on the crystal's structure and ground state.", "The magnetic order is undecided, since the lowest states are too close to rank with confidence.", "The gap depends on the order: in r²SCAN and on the same k-points, another state, with opposed spins and no net moment, has a gap that is 0.10 eV wider."]}, "run_times": {"this_property": ["r²SCAN single point with electric field gradients (30 atoms, 144 k-points, spin-polarised): 74 s on 16 vCPUs (AMD EPYC).", "r²SCAN single point (30 atoms, 144 k-points, spin-polarised): 1.8 min on 16 vCPUs (AMD EPYC).", "Together these used 48 vCPU-minutes."]}}